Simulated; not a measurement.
{"formula": "PtF4", "space_group": "Fdd2", "property": "point defect", "of": {"defect": "Pt vacancy"}, "method": {"name": "r²SCAN supercell at one k-point, searched from several starting structures in PBEsol, corrected for its size, and set against HSE06's band edges", "program": "VASP 6.6.1, with our DFT code for the band edges and the permittivity, and pydefect 0.10.1 for the correction", "known_error": "This sort of defect wasn't checked systematically, but donors' levels deeper than 0.1 eV were 0.4 eV from measured ones on average, and anion vacancies' 0.6 eV; formation energies were 0.5 eV off for Schottky and Frenkel pairs, nearly all in halides, and a like calculation of neutral oxygen vacancies was 0.8 eV off."}, "notes": ["Charges from +2 to −4 were calculated, in a supercell of 60 atoms whose images lie 9.6 Å apart. There, at one mean-value k-point, away from Γ, VASP relaxed 55 defect structures with PBEsol, and then, with r²SCAN, the best at each charge that the defect held. A relaxation stops, often at its first step in the second functional, once it is predicted to gain under 4 meV more in the first or 8 meV in the second, and that gain is counted. One that runs out of steps may have up to 50 meV left. The size correction (after Kumagai and Oba) uses a static permittivity of 3.4 to 5.0 by axis.", "The band edges are HSE06's, by our DFT code, 3.4 eV apart. Aligned by the mean electrostatic potential, HSE06's valence-band top lies 1.12 eV below r²SCAN's, and its conduction-band bottom 0.56 eV above r²SCAN's, whose gap is 1.75 eV with the supercell's settings. These values leave out spin–orbit coupling, which narrows the ground state's gap by 0.13 eV. Unless it is said below, a deep level stays put while those edges move, so its depth changes by that edge's shift.", "Each charge's spin was chosen at a k-point that splits degenerate levels, and in PBEsol unless another came close there, so a higher one may be the true one.", "The remaining notes are on the crystal's structure and ground state.", "In our tests on compounds of Rh, Ir, Pd, Pt or Au with oxygen or a halogen, the gap in r²SCAN was typically 30 to 50% narrower than HSE06's, which may itself be too wide.", "With spin–orbit coupling a gap in r²SCAN is usually too narrow, so it needn't be nearer the real one than the gap without."], "caution": "Some of these results are doubtful; see the notes after them.", "values": {"stable_charges": null, "transition_levels": null, "formation_energy_with_fermi_level_at_valence_band_top_eV": null, "formation_energy_with_fermi_level_in_mid_gap_eV": null}, "structure": {"cell": {"a": 9.289, "b": 9.564, "c": 5.739}, "sites": [["Pt", "8a", 0, 0, 0], ["F", "16b", 0.1181, 0.0858, 0.7768], ["F", "16b", 0.1199, 0.0878, 0.2601]], "relaxed_in": "r²SCAN", "starting_structure": "a measured one from the Crystallography Open Database"}, "ground_state": {"method": "r²SCAN", "program": "our DFT code", "energy_above_hull_meV_per_atom": 0, "magnetic_order": "none"}, "notes_on_the_results": {"notes": ["The defect's levels aren't settled, since at a charge of −4 the whole cell rearranged. Started from the same rearrangement, the perfect supercell gains nothing that matters in PBEsol, so the rearrangement is the defect's own, and reaches too far for this cell.", "The study goes on without counting those runs of the defect, so none of the numbers below is settled. That leaves no calculated state at a charge of −4, though one there may be stable. It may lie far lower, so any formation energy below may be far too high, and any charge beyond those that were calculated is a guess. As the Fermi level rises through the gap, the defect's charge goes from 0 to −1, then −2. (0/−1) lies 1.65 eV above the valence-band top and 1.78 eV below the conduction-band bottom. (−1/−2) lies 2.54 eV above the valence-band top and 0.89 eV below the conduction-band bottom.", "At a charge of −2, its 6 nearest F (at first 1.88 to 2.04 Å away) move by up to 0.2 Å outwards and 0.3 Å inwards, and two F have formed a bond of 1.42 Å. At a charge of −1, with one unpaired electron and 70% of the atoms' spin on two Pt and four F, its 6 nearest F (at first 1.88 to 2.04 Å away) move by up to 0.2 Å outwards and 0.4 Å inwards, and two F have formed a bond of 1.42 Å. At a charge of 0, with two unpaired electrons and 70% of the atoms' spin on four Pt and four F, its 6 nearest F (at first 1.88 to 2.04 Å away) move by up to 0.2 Å outwards and 0.5 Å inwards, and two F have formed a bond of 1.42 Å.", "Formation energy, not settled: 3.53 eV with the Fermi level in mid-gap (3.60 eV at the valence-band top and 0.92 eV at the conduction-band bottom), under the conditions of growth that favour the defect most, with a chemical potential, counted from the element at 0 K, of −2.84 eV for Pt, in equilibrium with F₂ gas at 1000 K and 1 bar. Under the conditions that favour it least, it costs 2.84 eV more.", "At a charge of 0 the defect can capture an electron from the conduction-band bottom, which frees 1.78 eV. Its luminescence isn't settled, since its levels aren't, so these numbers are only for information. The atoms then move, by 1.5 amu^½ Å in mass-weighted distance, and give 0.13 eV to phonons, so the emission peaks at 1.65 eV. Of that relaxation, 0.08 eV is the correction for the cell's size, mostly for the ions' polarisation beyond it. The motion and its forces are only those within the cell. They relax too little within the cell for the phonons' energy to be told from noise, but by a classical estimate the band is 0.19 eV wide at half its height at 300 K. As it came, that energy is 63 meV, for a Huang–Rhys factor of 2.0, which is only for information. The two states' parabolas cross 5.4 eV up, which is the classical barrier to capture without light. Any error in HSE06's gap passes into these energies.", "At a charge of 0, −1, −2 and −4 at least one starting structure didn't settle, or rearranged the whole cell, and is left out. At a charge of −2 or above, the vacancy's holes can bond the anions around it in many ways. So further starting structures brought those anions together, or moved one towards the empty site. The most promising new structures, if any, were also relaxed in r²SCAN, and count where it finds them clearly lower. A still lower one isn't ruled out.", "These further numbers aren't settled. A state at a charge of −4 isn't counted, since the whole cell rearranged. If it is counted, then by r²SCAN's own states, at +2, +1, 0, −1, −2 and −4, (−2/−4) lies 0.16 eV below the conduction-band bottom."]}, "run_times": {"this_property": ["Our DFT code, r²SCAN single point (10 atoms, 72 k-points): 7 s on 4 vCPUs (AMD EPYC).", "Our DFT code, HSE06 single point with band energies (10 atoms, 105 k-points, bands at 3 k-points): 53 s on 16 vCPUs (AMD EPYC).", "Our DFT code, r²SCAN single point with band energies (10 atoms, 189 k-points, bands at 4 k-points): 26 s on 4 vCPUs (Intel Xeon).", "Our DFT code, r²SCAN DFPT Γ-point phonons, permittivity and Born charges with their ground state (10 atoms, 5×5×5 k-mesh, further k-points of its own for the field's response): 24 s on 16 vCPUs (AMD EPYC).", "pydefect, finite-size charge corrections, 55 runs: 2 to 3 s each on 4 vCPUs, summing to 2.0 min.", "Its runs, timed or not, include those on the perfect crystal, and any on an element, but not those behind its hull of competing phases."]}}